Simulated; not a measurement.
{"formula": "Li2O2", "space_group": "P6_3/mmc", "property": "vacancy", "of": {"defect": "O vacancy", "charge": 0}, "method": {"name": "r²SCAN supercell, relaxed in a fixed cell", "program": "dft", "known_error": "In 25 pure metals the vacancy's energy was 0.3 eV from the measured one on average and up to 1.1 eV off, and O's in twelve oxides 0.8 eV and up to 1.9; no alloy or metallic compound was checked, and of magnetic compounds only two oxides, whose O vacancies were 0.3 and 0.9 eV too high."}, "notes": ["It is in a supercell of 128 atoms that repeats every 10.8 Å.", "In the compound the chemical potential of O is at most its element's, and wherever it is lower, the vacancy costs less by as much.", "Only the neutral defect was calculated, though in a crystal with a gap a charged one may cost less.", "The remaining notes are on the crystal's structure and ground state.", "The gap in r²SCAN is typically 20 to 30% too narrow, by our tests."], "structure": {"cell": {"a": 3.112, "c": 7.595}, "sites": [["Li", "2a", 0, 0, 0], ["Li", "2c", "1/3", "2/3", 0.25], ["O", "4f", "1/3", "2/3", 0.6494]], "relaxed_in": "r²SCAN", "starting_structure": "a calculated one from the Materials Project"}, "values": {"formation_energy_with_its_atom_put_in_its_element_eV": 0.83, "the_same_with_no_atom_moved_eV": 1.52, "element_as": "O₂ molecules", "change_of_net_moment_muB": 0.0}, "ground_state": {"method": "r²SCAN", "program": "dft", "energy_above_hull_meV_per_atom": 0, "magnetic_order": "none"}, "notes_on_the_results": {"notes": ["Relaxing moves the nearest atom, O, by 0.17 Å inwards.", "The crystal's gap in r²SCAN is 2.83 eV, and the vacancy leaves no level deep in it, and no free electrons or holes.", "A learned potential (PET-OMat) gave DFT its first guess, and found no other low minimum by pushing the atoms around this vacancy."]}, "run_times": {"this_property": ["The learned potential PET-OMat, relaxations of a supercell with a vacancy (127 atoms, 1 defect position): 44 s on 16 vCPUs (Intel Xeon).", "r²SCAN relaxation in a fixed cell, 2 runs (8 k-points, 4 steps): 82 s (127 atoms) and 85 s (128 atoms) on 16 vCPUs (AMD EPYC).", "r²SCAN single point, 4 runs (127 atoms): from 21 s (8 k-points) to 3.3 min (8 k-points, spin-polarised) on 16 vCPUs (AMD EPYC), summing to 5.2 min.", "r²SCAN single point, 2 runs (8 atoms): 2 s (256 k-points) and 2 s (128 k-points) on 4 vCPUs (AMD EPYC).", "Together these used 2.3 vCPU-hours.", "Its runs, timed or not, include those on the perfect crystal, but not any shared ones behind its element's energy."]}}